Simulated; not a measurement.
{"material": "amorphous Al₅₃Zr₄₇ oxide", "nominal_atomic_percent": {"Al": 19.38, "O": 63.44, "Zr": 17.18}, "how_its_cells_were_made": "The learned potential PET-MAD-S 1.6 cooled 6 melts of about 101 atoms (starting temperature 3000 to 3900 K) at 66 to 86 K/ps, with its pressure corrected to DFT's, to 45% of their starting temperature, and then to 300 K in a few ps. VASP, in r²SCAN+rVV10 without spin, then relaxed each glass's atoms and volume at 0 K. Springs kept the hot anions from pairing. So fast a quench leaves more disorder than a real glass has, and the composition may really crystallise or unmix.", "cell": "Number 5 of 6. One cell's values scatter about the glass's.", "atoms_in_the_cell": {"Al": 18, "O": 61, "Zr": 17}, "structure": {"method": "A learned potential's quench, last relaxed in r²SCAN+rVV10 by our DFT code.", "cubic_cell_side_angstrom": 10.395, "positions_angstrom": {"Al": [[2.69, 6.77, 8.9], [9.06, 5.21, 2.43], [8.77, 9.24, 8.52], [5.52, 8.22, 4.83], [2.62, 10.35, 5.26], [1.91, 1.77, 0.74], [0.83, 4.61, 0.41], [3.52, 1.75, 3.37], [1.72, 9.68, 8.02], [6.65, 7.43, 7.01], [9.65, 8.5, 6.3], [3.65, 3.41, 9.34], [4.59, 2.46, 6.21], [9.75, 0.43, 4.58], [0.33, 7.41, 10.1], [4.91, 10.23, 7.46], [3.36, 4.81, 7.11], [10.06, 7.38, 3.93]], "O": [[10.17, 5.49, 3.88], [3.45, 10.08, 8.54], [6.12, 2.58, 5.19], [7.84, 2.89, 8.61], [7.49, 4.45, 2.9], [4.16, 7.59, 9.42], [6.17, 9.41, 3.78], [3.29, 8.13, 1.54], [0.25, 1.27, 0.39], [3.06, 0.04, 3.57], [4.99, 4.9, 3.29], [1.03, 0.73, 5.39], [9.53, 5.76, 0.68], [8.66, 7.05, 2.85], [3.99, 0.69, 6.11], [6.7, 6.21, 8.26], [10.16, 3.63, 2.06], [2.55, 5.49, 4.23], [1.24, 1.1, 8.13], [10.31, 9.37, 7.65], [4.49, 5.29, 0.98], [8.35, 1.32, 3.66], [5.12, 2.11, 2.74], [5.87, 9.87, 8.98], [5.86, 1.53, 7.53], [4.8, 4.42, 6.19], [0.13, 7.03, 5.77], [2.15, 3.24, 10.22], [9.51, 9.02, 4.64], [9.04, 7.98, 9.68], [2.23, 9.02, 6.32], [1.33, 5.96, 9.72], [2.68, 0.2, 0.76], [2.29, 2.44, 2.33], [6.94, 4.84, 0.21], [4.0, 7.58, 4.25], [5.59, 0.2, 0.93], [3.01, 6.6, 7.14], [8.42, 0.42, 9.17], [8.06, 4.23, 5.8], [1.83, 5.25, 1.81], [10.02, 3.64, 9.83], [3.08, 2.66, 4.85], [10.01, 2.98, 7.21], [1.36, 7.93, 3.61], [1.63, 8.27, 9.15], [8.09, 8.4, 7.12], [3.81, 5.1, 8.86], [5.44, 8.72, 6.56], [6.5, 6.76, 5.34], [0.24, 0.41, 2.91], [6.42, 7.72, 0.67], [0.27, 3.16, 4.86], [0.22, 8.35, 1.21], [9.4, 5.71, 7.79], [7.42, 2.17, 1.12], [1.64, 4.55, 6.59], [5.04, 2.75, 10.16], [8.19, 10.08, 1.63], [8.78, 0.78, 6.12], [3.37, 2.92, 7.6]], "Zr": [[7.68, 2.29, 6.53], [2.34, 7.18, 5.38], [8.48, 4.83, 9.27], [9.9, 1.84, 8.91], [5.89, 3.83, 1.68], [6.57, 0.57, 2.71], [1.66, 9.38, 2.18], [10.01, 4.89, 6.09], [5.58, 6.28, 9.94], [6.49, 1.32, 9.68], [6.3, 4.72, 4.81], [8.3, 8.19, 1.23], [1.42, 3.98, 3.48], [1.48, 2.41, 6.47], [3.48, 6.27, 2.5], [4.23, 9.41, 10.37], [9.32, 1.71, 1.92]]}}, "density": {"method": "The volume that VASP's r²SCAN+rVV10 gave after the learned potential's quench.", "known_error": "It was 4% from the measured density (root mean square) in 45 oxide glasses and dense films.", "g_per_cm3": 4.45}, "thermal_conductivity": {"method": "Calculated by the harmonic theory of Allen and Feldman, in r²SCAN+rVV10 without spin, by our plane-wave PAW DFT code. That relaxed the cell's atoms again at its volume, to 0.003 eV/Å, and found its force constants by perturbation theory, at 500 eV and Γ. They were interpolated to 4×4×4 wavevectors, with the long-ranged forces of the Born charges. A mode's diffusivity sums its couplings to the others by the heat flux, and we gave that sum's delta function a Gaussian's standard deviation of 1.4 meV, which is four spacings of the lower half of the modes. The modes have Bose–Einstein statistics, and the structure is frozen at every temperature. Anharmonicity, the long free paths of sound waves, any electrons' heat and a film's interfaces are left out.", "known_error": "It usually reads low, and it failed its check on films. For about 55 bulk oxide glasses at room temperature, it gave a median 0.8 of the measured value, and 0.65 to 1.1 for eight in ten. About a quarter of those were measured as diffusivities, which we multiplied by our own heat capacities. For 19 oxide and nitride films the median was 0.8 too, but that range was 0.5 to 1.6, and it predicted the changes between one laboratory's films no better than assuming none. In–Zn and In–Ga–Zn oxides read 0.45 to 0.75, and no oxide of Hf or Zr could be checked. Other temperatures are nearly unchecked, and the cold values can be much lower still, as Si₃N₄'s was at 100 K.", "at_300_k_w_per_m_k": 1.11, "along_x_y_and_z_at_300_k_w_per_m_k": [1.08, 1.12, 1.15], "by_temperature_w_per_m_k": {"100 K": 0.477, "150 K": 0.713, "200 K": 0.89, "250 K": 1.02, "300 K": 1.11, "400 K": 1.23, "500 K": 1.3, "600 K": 1.34}}, "dielectric_response": {"method": "Perturbation theory in r²SCAN+rVV10 by our DFT code, on a shifted 2×2×2 mesh, with the ions' part from the harmonic modes at Γ. One soft mode can dominate that part in a cell.", "known_error": "These weren't themselves checked against measurements. In 356 oxide cells both constants were a median 2% above those of a method in VASP, whose static constant erred by about 25% against measured oxides. That one was 1.6 to 1.8 times too high for five of nine films with much La or Zr, and only 0.4 to 0.6 of the four highest measured constants, those of Nb₂O₅, SrTa₂O₆, LaLuO₃ and a bismuth borate.", "electronic_dielectric_constant": 3.79, "static_dielectric_constant": 14.8, "mean_born_charges_e": {"Al": 3.0, "O": -2.24, "Zr": 4.87}}, "run_times": ["r²SCAN+rVV10 relaxation, perturbation theory with a field and Allen–Feldman sums in our DFT code (96 atoms): 359 s on 16 vCPUs (AMD EPYC)."]}